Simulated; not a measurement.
{"formula": "In4GeS4", "space_group": "Pa-3", "property": "Bader charges", "method": {"name": "r²SCAN, with Bader's analysis of the density", "program": "our DFT code", "known_error": "In our tests on over 100 crystals, our DFT code's and VASP's mean charges of an element differed by 0.01 e in the median, and by about 0.3 e at most, in perchlorates, where our DFT code's match a calculation with all the electrons."}, "notes": ["Sites are numbered by element in the order of the structure's list, and are given only where an element's atoms differ by 0.05 e or more.", "A Bader charge is not an oxidation state: in a salt it's usually smaller, and in an alloy it also counts how the atoms share the space.", "Our own script averages the atoms' charges, and gives any maximum of the density on a bond between two like atoms of a non-metal or metalloid to those atoms.", "The remaining notes are on the crystal's structure and ground state.", "The gap in r²SCAN is typically 20 to 30% too narrow, by our tests."], "structure": {"cell": {"a": 12.304}, "sites": [["In", "8c", 0.2237, 0.2237, 0.2237], ["In", "24d", 0.0355, 0.5603, 0.7256], ["Ge", "8c", 0.1009, 0.1009, 0.1009], ["S", "8c", 0.4234, 0.4234, 0.4234], ["S", "24d", 0.0771, 0.7464, 0.1691]], "relaxed_in": "r²SCAN", "starting_structure": "a measured one from the Crystallography Open Database"}, "values": {"mean_charges_e": {"In": 1.06, "Ge": -0.42, "S": -0.96}, "charges_of_unlike_sites_e": {"S1": -0.9, "S2": -0.98}, "mean_basin_volumes_Å3": {"In": 20.9, "Ge": 28.1, "S": 30.3}}, "ground_state": {"method": "r²SCAN", "program": "our DFT code", "energy_above_hull_meV_per_atom": 0, "magnetic_order": "none"}, "run_times": {"this_property": ["Our DFT code, r²SCAN single point with Bader charges (72 atoms, 3×3×3 k-mesh): 40 s on 16 vCPUs (AMD EPYC)."]}}